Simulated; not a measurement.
{"molecule": "ZrCp2Cl2", "what": "The cross section and rate for the ionisation of dichlorobis(cyclopentadienyl)zirconium by electrons, with its polarisability, in the gas", "formula": "C10H10Cl2Zr", "ligands": {"Cp": "cyclopentadienyl"}, "about": "Each species is calculated as one molecule in vacuum, in its lowest form found. Molecules are chosen to fill series, and some have never been made.", "series": ["The ions of MCp2Cl2, in the gas", "The ions of ZrCl2X2, in the gas", "The ions of ZrCpₙCl2, in the gas", "The ions of ZrCp₄₋ₙClₙ, in the gas", "The ions of ZrCp2Clₙ, in the gas"], "method": {"structure": "The lowest form found of the neutral, a singlet, from starts that the learned potential OrbMol-v2 proposed. It was relaxed in ωB97X-D3(BJ), in PySCF.", "cross_section": "The binary-encounter-Bethe (BEB) model of Kim and Rudd (Phys. Rev. A 50, 3954), a formula with no fitted constant, on the binding and kinetic energies of Hartree–Fock orbitals from PySCF 2.15.1. Those are in def2-TZVP. The level with the largest share (98%) of the orbital that ωB97X-D3(BJ)'s ion lacks is moved to ωB97M-V's vertical ionisation energy, as is any that lies above that, and the others keep Hartree–Fock's energies, which are often too deep. The rates depend strongly on those levels, so they're rougher than the peak. It's the total over all the ions that a collision gives, but leaves out excitation followed by autoionisation. Orbitals of like energies are listed together. Atoms beyond Ne have that basis uncontracted, and SBKJC core potentials, after Huo and Kim (Chem. Phys. Lett. 319, 576). Ionisation from those cores is left out.", "on_G₀W₀'s_levels": "The same sum, on ωB97X-D3(BJ)'s orbitals in that basis, with their binding energies from PySCF's G₀W₀ (density-fitted, by analytic continuation), and with no level moved. Each estimates a band of the photoelectron spectrum, without spin–orbit coupling, though beyond about 20 eV a real band often breaks up into satellites. Levels that DFT puts deeper than 40 eV only keep DFT's energies, and are marked so. A level's make-up is Löwdin's, in the free atoms' orbitals.", "dipole_and_polarisability": "ωB97M-V without its VV10 term, in PySCF, with all electrons in x2c-TZVPPall and diffuse functions. The polarisability is the electronic part alone, from the dipole in small static fields."}, "checks_against_measurements": ["On 1 measured peak cross section of a transition metal's compound, BEB on Hartree–Fock's levels is off by 0.30 Å² (2.0%), but that is too few to judge. BEB on G₀W₀'s levels is off by 9.7%.", "The rates, and the cross sections away from the peak, aren't checked.", "On 23 measured first photoelectron bands of transition metals' compounds (mostly closed shells), G₀W₀ is off by a mean of 0.25 eV (2.6%) and at most 0.7 eV, which passes the limit of 5% that was set beforehand. Their deeper levels aren't checked.", "On 16 measured polarisabilities (of hydrides, halides, three metallocenes and OsO4), ωB97M-V is off by a mean of 0.31 Å³ (3.6%), which passes the limit of 6% that was set beforehand, as do its trends. It had no case like this one, so this counts as unchecked."], "vertical_ionisation_energy_eV": {"ωB97M-V": 8.77, "PBE0-D3(BJ)": 8.43, "r²SCAN-D4": 8.24, "B2GP-PLYP-D3(BJ)": 8.58}, "Hartree–Fock_orbitals_[binding_eV,kinetic_eV,electrons]": [[9.0, 31.3, 2, "moved to the ionisation energy"], [9.6, 29.8, 4], [10.5, 28.8, 2], [11.4, 23.2, 2], [12.1, 22.8, 6], [12.6, 25.3, 4], [14.6, 28.1, 2], [15.0, 36.7, 8], [15.7, 33.6, 8], [15.9, 26.4, 2], [19.9, 26.2, 4], [20.8, 35.8, 8], [26.9, 41.3, 8], [27.8, 15.7, 4], [32.6, 39.0, 4], [42.3, 40.2, 6], [69.6, 27.7, 2], [306.4, 435.9, 20]], "BEB_cross_section_Å²": {"10 eV": 0.358, "12 eV": 1.62, "15 eV": 4.97, "20 eV": 11.6, "30 eV": 21.1, "50 eV": 29.0, "70 eV": 30.7, "100 eV": 29.8, "200 eV": 23.5, "500 eV": 13.7, "1000 eV": 8.32}, "its_peak": {"eV": 74, "Å²": 30.7}, "BEB_rate_coefficient_for_Maxwellian_electrons_m³_per_s": {"kT = 2 eV": {"value": 9.2e-16, "with_the_methods'_highest_and_lowest_ionisation_energies": [9.2e-16, 1e-15]}, "kT = 3 eV": {"value": 6.9e-15, "with_the_methods'_highest_and_lowest_ionisation_energies": [6.9e-15, 7.4e-15]}, "kT = 5 eV": {"value": 4.3e-14, "with_the_methods'_highest_and_lowest_ionisation_energies": [4.3e-14, 4.5e-14]}, "kT = 10 eV": {"value": 2.2e-13, "with_the_methods'_highest_and_lowest_ionisation_energies": [2.2e-13, 2.2e-13]}}, "on_G₀W₀'s_levels": {"G₀W₀_levels_[binding_eV,kinetic_eV,electrons,make-up]": [[8.8, 32.5, 2, "68% C 2p, 25% Cl 3p"], [9.3, 30.5, 4, "58% C 2p, 36% Cl 3p"], [10.0, 30.2, 2, "81% C 2p"], [10.6, 24.4, 2, "70% Cl 3p, 26% C 2p"], [11.2, 23.8, 6, "68% Cl 3p"], [11.5, 25.9, 4, "82% Cl 3p"], [13.6, 35.5, 8, "79% C 2p"], [13.6, 37.6, 2, "77% C 2p"], [14.2, 25.3, 2, "84% C 2p"], [14.2, 34.5, 8, "72% C 2p, 24% H 1s"], [18.0, 26.8, 4, "56% C 2p, 29% H 1s"], [18.5, 36.5, 8, "49% C 2p, 25% C 2s"], [23.0, 42.1, 8, "54% C 2s, 29% C 2p"], [23.1, 15.8, 4, "88% Cl 3s"], [27.4, 39.6, 4, "62% C 2s, 24% C 2p"], [37.0, 40.1, 6, "95% Zr 4p"], [61.3, 27.8, 2, "95% Zr 4s", "DFT's"], [280.3, 435.4, 20, "99% C 1s", "DFT's"]], "BEB_cross_section_Å²": {"10 eV": 0.465, "12 eV": 2.36, "15 eV": 6.83, "20 eV": 14.7, "30 eV": 25.6, "50 eV": 34.1, "70 eV": 35.5, "100 eV": 34.2, "200 eV": 26.6, "500 eV": 15.4, "1000 eV": 9.29}, "its_peak": {"eV": 70, "Å²": 35.5}, "BEB_rate_coefficient_for_Maxwellian_electrons_m³_per_s": {"kT = 2 eV": 1.2e-15, "kT = 3 eV": 9.1e-15, "kT = 5 eV": 5.5e-14, "kT = 10 eV": 2.6e-13}, "agreement": "Its first level, at 8.77 eV, is within 1% of ωB97M-V's vertical ionisation energy. Its peak is 16% above that on Hartree–Fock's levels, and its rate at kT = 3 eV is 31% above theirs."}, "in_ωB97M-V": {"dipole_moment_D": 4.72, "mean_polarisability_Å³": 24.8}, "atoms_in_ωB97X-D3(BJ)_Å": "Zr 0.000 0.000 0.000; C -2.311 0.320 -0.901; C -2.133 -1.067 -0.719; C -1.123 -1.504 -1.623; C -0.714 -0.384 -2.388; C -1.424 0.746 -1.928; H -2.982 0.964 -0.334; H -2.672 -1.694 -0.009; H -0.754 -2.523 -1.736; H 0.058 -0.384 -3.155; H -1.293 1.771 -2.272; C 1.543 -0.554 1.901; C 0.305 -0.225 2.493; C -0.652 -1.184 2.080; C 0.017 -2.144 1.267; C 1.367 -1.750 1.151; H 2.464 0.023 1.973; H 0.105 0.650 3.108; H -1.703 -1.201 2.366; H -0.433 -3.026 0.814; H 2.135 -2.250 0.562; Cl 2.076 0.308 -1.189; Cl -0.373 2.261 0.749", "run_times": ["ωB97X-D3(BJ) relaxations of a neutral species, with its vibrations, and its single points in four functionals and with spin–orbit coupling, and its ions at that structure, its Hartree–Fock orbitals and its dipole in small fields, in PySCF (23 atoms): 2,154 s on 16 vCPUs (AMD EPYC).", "ωB97X-D3(BJ) single points of a neutral and its cation, with the neutral's Hartree–Fock orbitals and G0W0 levels, in PySCF (23 atoms): 569 s on 16 vCPUs (AMD EPYC)."]}